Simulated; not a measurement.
{"formula": "CuBr", "space_group": "F-43m", "property": "the electronic and static permittivities, Born charges and optical vibrations at Γ", "method": {"name": "the dielectric response, starting from the crystal as relaxed in r²SCAN+rVV10", "program": "our DFT code", "run_in": "r²SCAN+rVV10", "as_run": ["Our DFT code calculated the response to a field by perturbation theory in r²SCAN, and the vibrations at Γ from displacements in r²SCAN+rVV10, for the relaxed crystal."], "by_quantity": ["birefringence: r²SCAN, of the electrons alone, at long wavelengths; in size", "electronic permittivity: r²SCAN", "refractive index: r²SCAN, of the electrons alone, at long wavelengths"], "in_general": "Perturbation theory gives the electronic permittivity and, except in most magnets, the Born charges. Where it can't take the ground state's functional, another stands in. Harmonic vibrations give the ions' part. Against measurements, r²SCAN's electronic permittivity was typically 5% off (HSE06's 2%), at worst 31% high or 66% low, and the top frequency 3%. Across 120 crystals, r²SCAN's static permittivity was typically 4% off below 20, and 21% above. Our DFT code gives the electrons' response and force constants. A repeat uses VASP. Our own scripts take slopes where runs give only forces or Berry phases, impose symmetry and sum rules, find the modes, and apply Gonze and Lee's formulas.", "caveats": ["In our tests r²SCAN's ε∞ was 7% above measurement in GaAs, but 29% in Cu₂O, whose band edge has d states."]}, "notes": ["Our DFT code calculated the response to a field by perturbation theory in r²SCAN, and the vibrations at Γ from displacements in r²SCAN+rVV10, for the relaxed crystal."], "caution": "Some of these results are doubtful; see the notes after them.", "values": {"electronic_permittivity": "5.12 (in r²SCAN)", "static_permittivity": 7.0, "refractive_index": "2.264 (in r²SCAN)", "birefringence": "0 (in r²SCAN)", "lowest_optical_vibration_at_Γ_in_cm⁻¹": 141, "highest_vibration_at_Γ_without_the_longitudinal_shift_in_cm⁻¹": 141, "highest_vibration_at_Γ_with_the_longitudinal_shift_in_cm⁻¹": 165}, "structure": {"cell": {"a": 5.617}, "sites": [["Cu", "4a", 0, 0, 0], ["Br", "4c", 0.25, 0.25, 0.25]], "relaxed_in": "r²SCAN+rVV10", "starting_structure": "a measured one from the Crystallography Open Database"}, "notes_on_the_results": {"notes": ["Electronic permittivity ε∞, with the ions held: 5.12. Well below the gap and above the vibrations, the mean gives a refractive index of 2.264. In r²SCAN, whose gaps are usually too narrow, the least direct gap is only 0.88 eV, so the index and the figures that follow from it may be too large. In our tests r²SCAN's ε∞ was 7% above measurement in GaAs, but 29% in Cu₂O, whose band edge has d states.", "Born charges in e, as means over directions: Cu +1.09, Br −1.09.", "Static permittivity, with the ions free and the cell held: 7.00. The ions' part comes from the vibration at 141 cm⁻¹, whose kinetic energy is 56% Cu and 44% Br.", "Optical vibrations at Γ, without the longitudinal shift, in cm⁻¹: 141* (×3). Those marked * are infrared-active. With the field that a long polar wave brings, the highest frequency in any direction is 165 cm⁻¹."], "on_the_method": {"caveats": ["In r²SCAN, whose gaps are usually too narrow, the least direct gap is only 0.88 eV, so the index and the figures that follow from it may be too large."]}}, "run_times": {"this_calculation": ["Our DFT code, r²SCAN+rVV10 finite-difference Γ-point phonons with their ground state (2 atoms, 8×8×8 k-mesh): 46 s on 4 vCPUs (Intel Xeon).", "Our DFT code, r²SCAN DFPT permittivity and Born charges with their ground state (2 atoms, 8×8×8 k-mesh, 8×8×8 k-mesh for the field's response in a reduced basis): 79 s on 4 vCPUs (Intel Xeon).", "Together these used 8.3 vCPU-minutes."]}}